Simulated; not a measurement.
{"formula": "PbS2O3", "space_group": "Pbca", "property": "refractive index and optical absorption", "method": {"name": "r²SCAN with spin–orbit coupling, by independent particles, with the shift that would give HSE06's gap without the coupling, and without excitons, local fields or phonons", "program": "dft", "known_error": "In our tests it missed 15 measured gaps of compounds of Tl, Pb or Bi by 0.4 eV on average, mostly too low, and eight refractive indices were 4% too high."}, "notes": ["Each transition is smeared by 0.1 eV, which limits how well an onset is placed.", "Local fields would lower the index and the absorption most for light polarised perpendicular to its layers. In our tests on four layered semiconductors, that index less the one within the layers was 0.2 to 0.6 too high, so a large birefringence may be half the real one, and a small one many times too small or of the wrong sign.", "The remaining notes are on the crystal's structure and ground state.", "The gap in r²SCAN+rVV10 is typically 20 to 30% too narrow, by our tests.", "With spin–orbit coupling a gap in r²SCAN+rVV10 is usually too narrow, so it needn't be nearer the real one than the gap without."], "caution": "The crystal's structure or ground state is in some doubt; see the notes after the results.", "structure": {"cell": {"a": 6.865, "b": 16.061, "c": 7.136}, "sites": [["Pb", "8c", 0.1592, 0.1203, 0.0199], ["S", "8c", 0.1641, 0.1047, 0.4977], ["S", "8c", 0.2014, 0.7071, 0.3863], ["O", "8c", 0.0355, 0.0698, 0.3518], ["O", "8c", 0.0497, 0.1288, 0.663], ["O", "8c", 0.1768, 0.5462, 0.5446]], "relaxed_in": "r²SCAN+rVV10", "starting_structure": "a calculated one from the Materials Project"}, "values": {"refractive_index_at_long_wavelengths": 2.14, "electronic_permittivity": 4.6, "refractive_index_at_589_nm": 2.22, "refractive_index_at_589_nm_by_polarisation": {"along a": 2.24, "along b": 2.27, "along c": 2.16}, "birefringence_at_long_wavelengths": 0.099, "birefringence_at_589_nm": 0.115, "abbe_number": 20, "onset_of_direct_absorption_at_1_per_μm_eV": 4.13, "onset_above_band_gap_eV": 0.01, "onset_of_direct_absorption_at_10_per_μm_eV": 4.32, "direct_absorption_at_589_nm_per_μm": 0, "efficiency_of_an_ideal_solar_cell_0.5_μm_thick_by_direct_absorption_percent": 0.0}, "ground_state": {"method": "r²SCAN+rVV10", "program": "dft", "energy_above_hull_meV_per_atom": 81, "magnetic_order": "none"}, "notes_on_the_results": {"notes": ["Every transition is moved up by 0.70 eV, which without the coupling would make the least direct gap 4.81 eV, as in HSE06. The coupling narrows r²SCAN's least direct gap by 0.69 eV, to 3.42 eV, which the shift makes 4.12 eV. The band gap is taken as 4.12 eV too, since the change in r²SCAN's would leave the one in HSE06 at 4.15 eV, above that direct gap.", "The polarisations' onsets lie close together: their spread, from where one reaches 1 per μm to where all do, is 0.03 eV.", "Up to 11 eV, the mean ε₂, smoothed by 0.1 eV, has peaks of 5.5 at 4.9 eV and 6.4 at 6.9 eV.", "Without the coupling, by the same functional and shift, absorption would reach 1 per μm at 4.81 eV, which is 0.04 eV above its band gap of 4.77 eV; the index at 589 nm would be 2.17; the Abbe number would be 24.2; a film's efficiency would be 0.0%.", "The remaining notes are on the crystal's structure and ground state.", "The ground state's band edges weren't searched for again with spin–orbit coupling, so its gap with that may be too wide."]}, "run_times": {"this_property": ["r²SCAN single point (48 atoms, 18 k-points): 32 s on 4 vCPUs (Intel Xeon Platinum 8488C).", "r²SCAN single point (48 atoms, 60 k-points): 18 s on 16 vCPUs (AMD EPYC).", "r²SCAN single point with band energies, 2 runs (48 atoms, 18 k-points): 19 s (bands at 38 k-points) and 22 s (bands at 37 k-points) on 16 vCPUs (AMD EPYC).", "r²SCAN single point with band energies (48 atoms, 18 k-points, bands at 10 k-points): 45 s on 4 vCPUs (Intel Xeon Platinum 8488C).", "HSE06 single point with band energies (48 atoms, 8 k-points, bands at 6 k-points): 80 s on 32 vCPUs (Intel Xeon).", "r²SCAN+SOC single point with band energies (48 atoms, 18 k-points, with a search for the band edges over many further k-points): 60 s on 16 vCPUs (AMD EPYC).", "r²SCAN+SOC single point with independent-particle optics (48 atoms, 36 k-points, 288-point k-mesh for the optics, 670 bands): 20 min on 16 vCPUs (AMD EPYC).", "r²SCAN single point with independent-particle optics, 2 runs (48 atoms, 335 bands): 48 s (24 k-points, k·p interpolation between the k-points) and 2.4 min (36 k-points, 288-point k-mesh for the optics) on 16 vCPUs (AMD EPYC).", "Together these used 7.4 vCPU-hours."]}}